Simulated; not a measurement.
{"formula": "Sr11Ga4Sn3", "space_group": "Fm-3m", "property": "Mössbauer parameters", "of": {"nucleus": "119Sn"}, "method": {"name": "r²SCAN", "program": "dft", "known_error": "In our tests its isomer shifts missed 27 measured ones by 0.12 mm/s on average, and its splittings were typically a quarter off, and too large for tin(II)."}, "notes": ["The parameters are for atoms at rest. Velocities are for the γ ray of 23.87 keV. The splitting has the sign of eQVzz, for the excited level's tabulated quadrupole moment Q of −132 mb (Stone, IAEA, INDC(NDS)-0833, 2021).", "The hyperfine field rests on the calculated magnetic order, leaves out its orbital and dipolar parts, and isn't given as a value. At Sb in Pd₂MnSb it was 15% too large (Phys. Rev. C 13, OSTI 7362589).", "The isomer shift is against CaSnO₃ or SnO₂, from the density at the nucleus by a straight line that is fitted to the measured shifts of 27 sites. How well it ranks similar crystals hasn't been tested.", "Spin–orbit coupling is left out, which can move the gradients at and beside Sn. In our tests it moved some heavy elements' by next to nothing, and Bi's in Bi₂Se₃ by over half.", "The gradients are those of the magnetic state, whose order, uneven filling of the orbitals or slight distortion can give a site a gradient or an asymmetry that the structure's symmetry forbids.", "The remaining notes are on the crystal's structure and ground state.", "r²SCAN can give a metal moments that are too large, or that the real one lacks, and can choose the wrong order."], "structure": {"cell": {"a": 17.218}, "sites": [["Sr", "4a", 0, 0, 0], ["Sr", "4b", 0.5, 0.5, 0.5], ["Sr", "32f", 0.3691, 0.3691, 0.3691], ["Sr", "48h", 0, 0.1668, 0.1668], ["Ga", "32f", 0.1944, 0.1944, 0.1944], ["Sn", "24e", 0.2836, 0, 0]], "relaxed_in": "r²SCAN", "starting_structure": "a calculated one from the Materials Project"}, "values": {"sites": {"Sn": {"isomer_shift_mm_per_s": 1.87, "quadrupole_splitting_mm_per_s": -0.56, "Vzz_1e21_V_per_m2": 6.7, "asymmetry": 0.0, "Vzz_axis": "along ⟨100⟩ (towards a neighbouring Sr)", "contact_hyperfine_field_T": null}}}, "ground_state": {"method": "r²SCAN", "program": "dft", "energy_above_hull_meV_per_atom": 16, "magnetic_order": "antiferromagnetic"}, "notes_on_the_results": {"notes": ["At Sn the calculation gives a contact hyperfine field of size 3.2 T.", "By Löwdin's projections, Sn's valence shell holds 1.33 s and 3.37 p electrons, of which the p orbital along the axis of Vzz holds 1.07 electrons, and the two across it 1.15 each on average. These counts move charge from anions to cations, so they compare only between sites with like neighbours, and to about 0.03 electron. In our tests an imbalance of under 0.2 electron followed the gradient poorly. In a few test crystals an s electron was worth about +3.6 mm/s of shift, and a p electron −0.4."]}, "run_times": {"this_property": ["r²SCAN single point with electric field gradients, 2 runs (72 atoms, spin-polarised): 4.1 min (25 k-points) and 7.2 min (49 k-points) on 16 vCPUs (AMD EPYC).", "r²SCAN single point (72 atoms, 32 k-points, spin-polarised): 7.8 min on 16 vCPUs (AMD EPYC).", "Together these used 5.1 vCPU-hours."]}}